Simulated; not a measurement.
{"formula": "Y3CuGeS7", "space_group": "P6_3", "property": "point defect", "of": {"defect": "interstitial H"}, "method": {"name": "r²SCAN supercell at one k-point, searched from several starting structures in PBEsol, corrected for its size, and set against HSE06's band edges", "program": "VASP 6.6.1, with our DFT code for the band edges and the permittivity, and pydefect 0.10.1 for the correction", "known_error": "Hydrogen's levels were 0.07 eV from measured ones on average in eight semiconductors; formation energies were 0.5 eV off for Schottky and Frenkel pairs, nearly all in halides, and a like calculation of neutral oxygen vacancies was 0.8 eV off."}, "notes": ["Charges from +1 to −1 were calculated, in a supercell of 48 atoms whose images lie 9.8 Å apart. There, at one mean-value k-point, away from Γ, VASP relaxed twelve defect structures with PBEsol, and then, with r²SCAN, the best at each charge that the defect held. A relaxation stops, often at its first step in the second functional, once it is predicted to gain under 4 meV more in the first or 8 meV in the second, and that gain is counted. One that runs out of steps may have up to 50 meV left. The size correction (after Kumagai and Oba) uses a static permittivity of 14.6 to 16.4 by axis.", "H₂ is taken as no richer than at 1000 K and 1 bar, and all else is at 0 K. Steam and hydrogen's other gaseous compounds are counted only as solids at 0 K, so in a crystal that hydrogen reduces easily the true formation energy is higher.", "Only its likeliest places were calculated, so a lower one may have been missed. Only the nearest neighbours are listed, so longer bonds may be left out. HSE06 often makes so wide a gap too narrow, by a few tenths of an eV or, in the widest, by over 2 eV, so levels may lie further from one edge or both than is given, and one just inside the true gap may be missed. The edges' error also passes into the formation energies of charged states, and of those with a shallow or localised carrier.", "The remaining notes are on the crystal's structure and ground state.", "r²SCAN puts Cu's and Ag's filled d levels too high, so such a compound's gap is typically 0.6 to 1.1 eV too narrow, and can close."], "caution": "Some of these results are doubtful; see the notes after them.", "structure": {"cell": {"a": 9.844, "c": 5.855}, "sites": [["Y", "6c", 0.1359, 0.3582, 0], ["Cu", "2a", 0, 0, 0.0673], ["Ge", "2b", "1/3", "2/3", 0.4185], ["S", "2b", "1/3", "2/3", 0.7929], ["S", "6c", 0.0987, 0.577, 0.2593], ["S", "6c", 0.1013, 0.2581, 0.5462]], "relaxed_in": "r²SCAN", "starting_structure": "a calculated one from the Materials Project"}, "values": {"host_band_gap_eV": 2.86, "stable_charges": [1, -1], "transition_levels": [{"charges": "+1/-1", "above_valence_band_eV": 1.52, "below_conduction_band_eV": 1.34}], "formation_energy_with_fermi_level_at_valence_band_top_eV": {"+1": 0.51, "-1": 3.55}, "formation_energy_with_fermi_level_in_mid_gap_eV": 1.94, "growth_for_these_energies": {"favours_the_defect": "most", "chemical_potentials_from_elements_at_0_K_eV": {"H": -0.71}, "in_equilibrium_with": ["H₂ gas at 1000 K and 1 bar"]}}, "ground_state": {"method": "r²SCAN", "program": "our DFT code", "energy_above_hull_meV_per_atom": 0, "magnetic_order": "none"}, "notes_on_the_results": {"notes": ["Aligned by the mean electrostatic potential, HSE06's valence-band top lies 0.52 eV below r²SCAN's, and its conduction-band bottom 0.19 eV above r²SCAN's, whose gap is 2.15 eV with the supercell's settings. Unless it is said below, a deep level stays put while those edges move, so its depth changes by that edge's shift.", "The level (+1/−1) takes more than one electron at once (negative U), and there the charge 0 lies 0.58 eV higher with its electron self-trapped (and its self-interaction taken out).", "At a charge of +1, it has 1 S at 1.45 Å. At a charge of −1, it has 2 Y at 2.00 Å.", "These further numbers aren't settled. The distortion that traps the electron costs 0.76 eV, so that its light would peak at 1.34 eV.", "With the Fermi level at the valence-band top, the formation energy is 2.61 eV at a charge of 0. By these runs that charge is never stable."]}, "run_times": {"this_property": ["Our DFT code, r²SCAN single point (24 atoms, 36 k-points): 18 s on 4 vCPUs (AMD EPYC).", "Our DFT code, HSE06 single point with band energies (24 atoms, 36 k-points, bands at 3 k-points): 3.8 min on 16 vCPUs (AMD EPYC).", "Our DFT code, r²SCAN single point with band energies (24 atoms, 45 k-points, bands at 4 k-points): 28 s on 4 vCPUs (AMD EPYC).", "Our DFT code, r²SCAN DFPT Γ-point phonons, permittivity and Born charges with their ground state (24 atoms, 45 k-points, further k-points of its own for the field's response): 2.0 min on 16 vCPUs (AMD EPYC).", "pydefect, finite-size charge corrections, 19 runs: 2 to 3 s each on 4 vCPUs (AMD EPYC), summing to 41 s.", "Its runs, timed or not, include those on the perfect crystal, and any on an element, but not those behind its hull of competing phases."]}}